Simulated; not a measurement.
{"formula": "ZnSe", "crystal": "ZnSe", "space_group": "F-43m", "property": "how much a point defect lowers the lattice thermal conductivity", "of": {"defect": "Si on Se's site", "site": "4c (0.25, 0.25, 0.25)", "charge": 0, "unpaired_electrons": 2, "guest's_distance_from_that_site_in_r²SCAN_Å": 0.04, "masses_amu": {"Si": 28.1, "Se": 79.0}, "1e20_per_cm3_as_percent_of_the_atoms": 0.23}, "series": ["Defects on Se's site in ZnSe, at a charge of 0, as scatterers of heat", "Si on Se's site in ZnSe, at each charge, as a scatterer of heat", "Si on Se's site in different crystals, at a charge of 0, as a scatterer of heat"], "method": {"programs": "VASP 6.6.1 for the forces, phono3py 4.13 for three-phonon scattering and the Boltzmann equation, FourPhonon 1.3 for four-phonon scattering, and our own scripts for the sum over the three lowest branches, isotope scattering (by Tamura's formula), relaxations, force constants and T-matrix", "steps": ["The defect's spin and starting structure were taken from a separate search of ours in VASP, among several structures.", "It was relaxed in r²SCAN in supercells of 64 and 216 sites, and from r²SCAN's structure in HSE06 and in PBEsol in 64, each at that method's own lattice constants, with its spin held. Since one k-point can distort a defect in the small supercell, r²SCAN relaxed it there with 4 symmetric ones, and the force that one alone then leaves was taken out of the other two methods' relaxations. Its distances and stretching constants are given for the large supercell in r²SCAN, and for the small one in the other two. ", "In each of those, force constants were calculated for the guest and its first neighbours, and for any far-moved or spin-bearing atoms and their neighbours, by moves of ±0.02 Å, with symmetry used for equivalent atoms. In r²SCAN's small supercell that was done for the nearest 17 atoms, out to about the second neighbours, and every method takes the outer ones' part from there. HSE06 and PBEsol take the change from the small supercell to the large one from r²SCAN. Further out, to about 11 Å, the change in the force constants comes from the defect's strain and the pure crystal's third-order constants.", "Each phonon's rate of scattering is the T-matrix's, which holds to all orders for one defect in an endless crystal (after Mingo and others, 2010). It's averaged over the defect's orientations, multiplied by the concentration, and added to the phonon's other rates. A rate that is given for a frequency is a weighted mean over the phonons within about 12% of it, each scaled to it as the fourth power (or within about 20% and as the square, for the pure crystal's). So near a sharp resonance it can be far from the rate at that very frequency. Mass and bonds interfere, so their separate parts don't add up to the whole. A resonance here is a frequency at which one scattering channel's phase shift rises through an odd multiple of π/2, where that channel scatters as strongly as it can. It may be sharp or very broad, and is counted only if the shift goes on by at least 0.1π before it falls back. The shifts are found with the crystal's spectrum smoothed over about 0.2% of its highest frequency, so a resonance that needs a sharper feature of that spectrum, such as a flat band's edge, isn't counted. In 200 tests on coarser grids of frequencies and wavevectors, 96% gave the same result within 3%. In the others the lowest resonance moved by up to 60%, or was found on only one grid.", "The pure crystal was relaxed in each method, at 0 K and with no thermal expansion. HSE06's was relaxed in r²SCAN with the hybrid's change in the forces and stress added, as found in a supercell of 64 atoms.", "Its harmonic force constants come from moving each atom by ±0.02 Å, in r²SCAN in a supercell of 216 atoms. HSE06's and PBEsol's are those, plus the method's own difference from r²SCAN in 64 atoms. Each supercell has one k-point, away from Γ, and a cutoff of 420 eV. The dipoles' long-range part has VASP's Born charges in PBEsol, and the electronic permittivity in r²SCAN from our DFT code. It's multiplied by 1.04 in HSE06 and 0.86 in PBEsol, as fitted to their distant force constants.", "Its third- and fourth-order constants were fitted to the forces in small, randomly shaken supercells, in r²SCAN and in PBEsol. HSE06 has no fit of its own. It takes r²SCAN's, with the third order multiplied by 0.97, the ratio of the two methods' cubic forces in one shaken supercell.", "The conductivity is the lattice's alone, with three-phonon, four-phonon and natural isotope scattering, and is a mean over directions unless one is named. Relaxation times were summed over a mesh of 29,791 wavevectors, except in the three lowest branches, which our own script summed over 6,000 distinct ones that crowd towards Γ. There the three- and four-phonon rates are interpolated, with the three-phonon ones near Γ calculated on meshes two and four times as fine. For longer waves than were calculated, both are taken to fall as the square of the frequency. What the full solution of the Boltzmann equation adds to the relaxation times' result was taken from a mesh of 9,261 wavevectors, and the tunnelling between branches was added."], "known_error": "This method missed our pass mark against measurements at 300 K. For 11 impurities that give few free carriers, r²SCAN's added thermal resistivity is typically off by a factor of 1.6, either way, where the mark was 1.5. The worst three are off by 2.5 to 3, and the conductivity itself typically by 22%. Of 21 pairs of their samples that differ clearly, 15 are in the right order. A twelfth impurity gave no result. The change in the force constants is cut off beyond the nearest atoms, in every method alike. Against r²SCAN's own forces for a frozen sound wave, on ten dopants, that put the bonds' part of the scattering off by about 10% in the middle of the acoustic band, and by a typical factor of 1.5 (2.7 at worst) at the lowest frequencies tested, either way. Against published calculations of 12 defects, r²SCAN's added resistivity is within 40% for nine. For three shallow dopants it's about two to four times smaller than theirs, which we haven't explained."}, "results": {"r²SCAN": {"mean_conductivity_at_300_K_W_per_m_K": {"pure": 18.6, "1e17 per cm³": 18.6, "1e18 per cm³": 18.1, "1e19 per cm³": 15.5, "1e20 per cm³": 9.56, "1e21 per cm³": 3.69}, "defects_per_cm3_that_lower_it_by": {"a tenth": 4.5e+18, "half": 1.1e+20}, "with_1e20_defects_per_cm3": {"fall_at_300_K_percent": 49, "added_thermal_resistivity_at_300_K_m_K_per_kW": 51, "conductivity_at_300_K_with_part_of_the_scattering_W_per_m_K": {"the change of mass alone": 17.6, "the change of the bonds alone": 9.76}, "other_conductivities_W_per_m_K": {"at 200 K": {"pure": 30.1, "with_defects": 12.9}, "at 400 K": {"pure": 13.2, "with_defects": 7.57}, "at 600 K": {"pure": 8.05, "with_defects": 5.27}, "with boundaries that limit free paths to 20 nm, at 300 K": {"pure": 4.23, "with_defects": 3.26}, "with boundaries that limit free paths to 100 nm, at 300 K": {"pure": 8.59, "with_defects": 5.3}, "with boundaries that limit free paths to 1000 nm, at 300 K": {"pure": 14.4, "with_defects": 7.15}}, "below_which_half_of_the_heat_is_carried_by_relaxation_times_at_300_K": {"frequency_THz": {"pure": 1.4}, "free_path_nm": {"pure": 110}}, "mean_scattering_rates_of_phonons_at_300_K_per_ns": {"0.5 THz": {"by_the_defects": 1.3, "by_their_mass_alone": 0.01, "by_their_bonds_alone": 1.4, "in_the_pure_crystal": 4.4}, "1 THz": {"by_the_defects": 160, "by_their_mass_alone": 0.18, "by_their_bonds_alone": 160, "in_the_pure_crystal": 9.2}, "1.5 THz": {"by_the_defects": 59, "by_their_mass_alone": 1.1, "by_their_bonds_alone": 57, "in_the_pure_crystal": 32}, "2 THz": {"by_the_defects": 50, "by_their_mass_alone": 5.5, "by_their_bonds_alone": 48, "in_the_pure_crystal": 72}}}, "lowest_resonance": {"frequency_THz": 1.0}, "the_guest's_neighbours": [{"to": "1 Zn", "distance_Å": 2.37, "stretching_constant_eV_per_Å2": 4.2}, {"to": "2 Zn", "distance_Å": 2.43, "stretching_constant_eV_per_Å2": 2.7}, {"to": "1 Zn", "distance_Å": 2.49, "stretching_constant_eV_per_Å2": 2.4}], "Se's_neighbours_in_the_pure_crystal": [{"to": "4 Zn", "distance_Å": 2.45, "stretching_constant_eV_per_Å2": 3.9}], "principal_stiffnesses_against_moving_that_atom_alone_eV_per_Å2": {"Si": [3.9, 4.9, 9.1], "Se in the pure crystal": [8.8, 8.8, 8.8]}}, "HSE06": {"no_result": "Set in the endless crystal, the defect's force constants in HSE06 leave one distortion unstable, though the supercell showed no clear instability. So it lies too near an instability for harmonic scattering rates."}, "PBEsol": {"no_result": "Relaxed in PBEsol with one k-point, it left r²SCAN's structure, so it was relaxed again with 4 symmetric ones. Its force constants, which have one k-point, then leave a distortion unstable, along which it gains under 1 meV with the symmetric ones. This defect's state depends on the k-points, so that may be the single one's doing, or a real distortion that the symmetric ones hide. Either way, no harmonic scattering rates can be given."}}, "agreement": "Fewer than two methods gave a result, so there's nothing to compare.", "structure": {"host": {"cell_in_Å": {"r²SCAN": {"a": 5.667}, "HSE06": {"a": 5.701}, "PBEsol": {"a": 5.64}}, "sites_in_r²SCAN": [["Zn", "4a", 0.0, 0.0, 0.0], ["Se", "4c", 0.25, 0.25, 0.25]], "starting_structure": "a measured one from the Crystallography Open Database"}, "the_guest's_place_in_r²SCAN_as_fractions_of_the_cell": [0.255, 0.255, 0.247], "nearby_atoms_in_r²SCAN_in_Å_from_the_guest_with_x_along_a_and_y_in_the_plane_of_a_and_b": [["Si", 0.0, 0.0, 0.0], ["Zn", 1.29, 1.29, -1.51], ["Zn", 1.28, -1.39, 1.53], ["Zn", -1.39, 1.28, 1.53], ["Zn", -1.41, -1.41, -1.48], ["Se", 2.75, 2.75, -0.03], ["Se", 2.75, -2.8, 0.05], ["Se", -2.8, 2.75, 0.05], ["Se", -2.82, -2.82, 0.0], ["Se", 2.81, -0.02, 2.87], ["Se", -0.02, 2.81, 2.87], ["Se", -2.87, 0.0, -2.84], ["Se", -0.03, 2.84, -2.87], ["Se", -0.01, -2.87, -2.84], ["Se", 2.84, -0.03, -2.87], ["Se", -0.05, -2.89, 2.91], ["Se", -2.89, -0.05, 2.91]]}, "notes": {"on all the methods": ["These values are for this defect alone, spread at random, with no clusters or precipitates. The higher concentrations may be far more than the crystal can dissolve.", "Scattering by the defect's spin, or by its hopping between equivalent distortions, is left out.", "Spin–orbit coupling is left out.", "In r²SCAN, the added resistivity at 1e20 per cm³ changes by 2.4% without the finest mesh of wavevectors, by relaxation times, and by 2.6% if the second neighbours' own force constants come from the strain alone.", "The pure crystal's own force constants and scattering rates were calculated once beforehand, in 722 core-hours, which the runs below leave out."]}, "run_times": ["r²SCAN relaxation in VASP, 10 runs (64 to 216 atoms): 209 to 11,305 s each on 32 vCPUs (AMD EPYC, Intel Xeon).", "r²SCAN force constants in VASP, 10 runs (64 to 216 atoms): 1,487 to 28,745 s each on 32 vCPUs (AMD EPYC, Intel Xeon).", "the change in the force constants, and the supercell's stability, 12 runs: 1 to 3 s each on 4 vCPUs (AMD EPYC, Intel Xeon).", "the T-matrix, and the Boltzmann equation in phono3py: 302 s on 16 vCPUs (Intel Xeon).", "the scattering's phase shifts, for any resonances: 94 s on 16 vCPUs (Intel Xeon).", "HSE06 relaxation in VASP, 4 runs (64 atoms): 708 to 4,060 s each on 32 vCPUs (AMD EPYC, Intel Xeon).", "HSE06 single point, with the orbitals' phases, in VASP (64 atoms): 955 s on 32 vCPUs (Intel Xeon).", "HSE06 force constants in VASP, 4 runs (64 atoms): 2,573 to 3,912 s each on 32 vCPUs (AMD EPYC, Intel Xeon).", "the T-matrix, and the Boltzmann equation in phono3py, with no result: 39 s on 16 vCPUs (Intel Xeon).", "PBEsol relaxation in VASP, 4 runs (64 atoms): 142 to 1,570 s each on 16 vCPUs (AMD EPYC, Intel Xeon).", "PBEsol force constants in VASP, 4 runs (64 atoms): 668 to 1,939 s each on 16 vCPUs (AMD EPYC).", "PBEsol relaxation in VASP, 6 runs (64 atoms): 385 to 1,660 s each on 32 vCPUs (AMD EPYC, Intel Xeon)."]}